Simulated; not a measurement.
{"fragment": "CH", "formula": "CH", "face": "Mo(110)", "about": "Part of a network of reactions for the thermal atomic layer deposition of Mo on itself. The slab was cut from the crystal at rev-vdW-DF2's lattice (a = 3.149 Å), and is 6.7 Å thick, with its lowest 50% of atoms held. In rev-vdW-DF2's tests of this slab with Cl, CO and an adatom, a finer k-mesh than the energies' moved an energy of adsorption by up to 0.03 eV (1.5%), a wider cell (where the site was the same) by 0.02 eV (0.8%), and more held layers by 0.02 eV (0.9%), where the percentages are of those energies' mean size. ", "method": "Plane-wave PAW DFT. rev-vdW-DF2 made the structures and vibrations, from starts that learned potentials proposed, and r²SCAN+rVV10, optB88-vdW and RPBE are single points on those structures. optB88-vdW is close kin to rev-vdW-DF2, so their agreement shows little, and RPBE has no dispersion, so it binds large fragments too weakly. A star marks what is adsorbed. Each fragment is alone in its cell on a clean face, where a film that grows is crowded and rough. Energies are electronic, with no zero-point energy unless they say so. The slab is Mo64, with its lowest 32 atoms held, in a cell of 1.12 nm² by 22.5 Å, with a dipole correction. Its k-mesh is 2×2 shifted for structures and 3×3 for energies, which are extrapolated from a Gaussian smearing of 0.2 eV. Each energy had a search for lower electronic states. rev-vdW-DF2's also tested for a magnet, and the other methods have spin only where it found one. Free molecules and solids were relaxed in rev-vdW-DF2 too, in cells and meshes of their own, and each method has one cutoff for them and the slab. Atoms count as bonded within 1.22 times the sum of their covalent radii plus 0.1 Å, and hollows of different stacking aren't told apart. Wavenumbers are with the slab held still, so by the reduced mass the stretch of a bond to one of its atoms is too low, by up to about half where that atom is much the lighter.", "search": "The learned potential PET-MAD relaxed 32 starts, which were made by docking it at random sites. It then tried 16 changes to the lowest. Another learned potential relaxed 48 more starts. DFT relaxed 1 of the proposed structures.", "known_errors": ["Against 9 binding energies of H, O and small molecules on Ru, Rh and Ir, derived from measurements, the mean absolute error was 0.33 eV (29% of the mean size) in rev-vdW-DF2, 0.49 (43%) in r²SCAN+rVV10, 0.33 (29%) in optB88-vdW and 0.29 (25%) in RPBE. In rev-vdW-DF2, all of them were too strong. RPBE's error is mostly that of NH₃ and two alkanes, which it binds too weakly or not at all. In rev-vdW-DF2, 7 differences between them of over 0.2 eV (0.61 on average) were 25% off, and 100% had the right sign. So rev-vdW-DF2 missed our pass mark (0.2 eV and 25%, with differences under 50% off and 85% right in sign). Trends between faces are barely tested. No measured case had a halogen, a precursor or a large ligand, or was on Mo or a compound.", "A random 75 early fragments were searched again, about three times as hard and from another seed. In rev-vdW-DF2 that found a state over 0.1 eV lower (3% of a mean formation energy) in 6 of them, by at most 0.8 eV. The larger ones among them had had about 50 to 65 starts on PET-MAD, where later ones have 112."], "formation_energy_eV": {"reaction": "CH4(g) → CH* + 1.5 H2(g)", "rev-vdW-DF2": 0.17, "r²SCAN+rVV10": 0.16, "optB88-vdW": 0.21, "RPBE": 0.54, "range": "0.38 eV, 141% of their mean size (0.05 eV without RPBE)", "signs": "agree"}, "in_rev-vdW-DF2": {"bonded": "C to 4 Mo", "bonds_to_the_slab_Å": {"C1–Mo(s)": [2.07, 2.07, 2.45, 2.45]}, "own_bonds_Å": {"C1–H2": 1.1}, "bader_charge_e": -0.98, "bader_charges_e": {"C1": -1.04, "H2": 0.06}, "work_function_eV": {"clean": 4.84, "with_it": 4.75}, "d_band_centre_of_the_bonded_atoms_when_clean_eV": -0.21, "largest_move_of_a_slab_atom_Å": 0.11, "wavenumbers_cm-1": "224 493 522 603 653 2947", "structure_Å": "C1 0.00 0.00 1.24; H2 0.00 0.00 2.35; Mo(s) -0.97 -1.37 0.04; Mo(s) -1.75 1.24 0.06; Mo(s) 1.75 -1.24 0.06; Mo(s) 0.97 1.37 0.04"}, "run_times": ["a search for a fragment's poses with the learned potential PET-MAD (66 atoms): 46 s on 16 vCPUs (AMD EPYC).", "relaxations with a learned potential, and not DFT (66 atoms): 4 s on one shared H100.", "rev-vdW-DF2 relaxation of a slab, 2 runs (64 to 66 atoms): 29 to 43 s each on 16 vCPUs (AMD EPYC).", "rev-vdW-DF2 single point on a slab, with a search for lower electronic states, 3 runs (64 to 66 atoms): 19 to 242 s each on 16 vCPUs (AMD EPYC).", "r²SCAN+rVV10 single point on a slab, with a search for lower electronic states, 2 runs (64 to 66 atoms): 115 to 123 s each on 16 vCPUs (AMD EPYC).", "optB88-vdW single point on a slab, with a search for lower electronic states, 2 runs (64 to 66 atoms): 36 to 37 s each on 16 vCPUs (AMD EPYC).", "RPBE single point on a slab, with a search for lower electronic states, 2 runs (64 to 66 atoms): 32 to 33 s each on 16 vCPUs (AMD EPYC).", "rev-vdW-DF2 force constants of an adsorbate by finite differences in the DFT code (66 atoms): 162 s on 16 vCPUs (AMD EPYC)."]}